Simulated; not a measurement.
{"material": "amorphous C₆₅H₃₅ at 1.858 g/cm³", "nominal_atomic_percent": {"C": 65.0, "H": 35.0}, "how_its_cells_were_made": "Learned potentials (NEPs) cooled 6 melts of about 132 atoms (starting temperature 4000 K) at 35 to 140 K/ps, at the stated density. Of several coolings of each, the amorphous one of lowest energy was annealed by the learned potential PET-MAD. The amorphous ones were 6 from NEP89. VASP, in r²SCAN+rVV10 without spin, then relaxed each glass's atoms at 0 K. Springs hindered gas molecules from forming while it was hot. The density is an input. So fast a quench leaves far more dangling bonds than a real film has, and the composition may really crystallise or unmix.", "cell": "Number 1 of 6. One cell's values scatter about the glass's.", "atoms_in_the_cell": {"C": 85, "H": 46}, "structure": {"method": "A learned potential's quench, last relaxed in r²SCAN+rVV10 by our DFT code.", "cubic_cell_side_angstrom": 9.844, "positions_angstrom": {"C": [[6.3, 7.81, 9.59], [3.09, 1.98, 4.11], [4.19, 4.01, 0.48], [8.81, 4.41, 4.66], [1.75, 8.01, 7.49], [6.0, 8.19, 8.15], [6.1, 4.62, 7.23], [8.35, 1.06, 6.09], [3.37, 2.6, 2.85], [6.49, 3.08, 0.74], [6.92, 7.56, 7.2], [0.84, 0.08, 1.01], [8.71, 5.83, 2.24], [6.93, 3.62, 9.35], [4.09, 1.12, 4.62], [5.06, 3.11, 1.1], [8.59, 7.26, 2.64], [1.0, 1.17, 5.46], [4.16, 7.28, 2.29], [1.68, 4.33, 0.21], [2.54, 3.54, 2.22], [4.36, 0.9, 6.01], [5.39, 0.88, 8.71], [0.4, 4.74, 0.48], [7.37, 2.57, 1.7], [7.91, 0.37, 8.91], [9.3, 4.88, 3.3], [7.76, 7.39, 4.94], [5.93, 8.95, 5.45], [1.35, 3.25, 9.08], [5.28, 9.76, 6.38], [9.49, 8.04, 2.0], [6.79, 0.92, 8.07], [0.83, 1.38, 0.51], [5.16, 1.06, 2.44], [3.96, 6.82, 4.69], [1.09, 9.66, 5.46], [1.69, 7.67, 0.68], [8.73, 0.63, 2.26], [0.28, 6.02, 7.32], [9.74, 1.58, 6.44], [7.51, 4.47, 5.3], [9.51, 3.06, 6.63], [1.89, 9.07, 0.59], [0.53, 7.16, 1.23], [9.6, 3.46, 9.62], [1.26, 3.48, 4.84], [5.81, 9.64, 7.74], [4.54, 2.24, 2.1], [4.98, 4.93, 6.43], [4.63, 4.62, 9.12], [7.33, 1.83, 6.95], [9.8, 5.87, 1.2], [6.32, 4.47, 4.57], [6.87, 7.93, 5.89], [9.6, 2.25, 0.69], [3.35, 6.77, 5.95], [7.08, 2.94, 3.01], [8.25, 3.49, 8.82], [3.51, 7.54, 3.6], [5.07, 4.54, 5.13], [8.62, 1.87, 1.56], [7.31, 4.26, 6.66], [4.08, 1.44, 8.36], [9.63, 9.49, 1.85], [1.81, 2.23, 4.82], [2.87, 4.14, 1.03], [2.97, 1.14, 9.29], [6.44, 4.1, 3.22], [9.76, 3.73, 5.33], [2.97, 9.66, 9.78], [2.37, 7.74, 6.15], [5.83, 9.27, 4.09], [4.98, 0.51, 3.69], [0.32, 7.49, 7.65], [3.76, 5.65, 8.43], [1.81, 1.89, 9.49], [7.63, 7.72, 3.62], [5.87, 4.29, 8.6], [2.53, 8.49, 3.81], [6.64, 8.6, 3.19], [2.03, 8.63, 5.09], [8.16, 3.23, 7.34], [3.69, 1.59, 7.06], [3.71, 5.54, 6.9]], "H": [[9.47, 8.02, 7.01], [5.0, 7.78, 7.91], [7.51, 2.41, 3.85], [1.52, 3.64, 2.55], [0.3, 9.25, 6.07], [5.98, 6.78, 9.77], [2.75, 5.58, 8.84], [8.32, 9.32, 8.44], [1.78, 9.08, 7.68], [6.49, 2.16, 6.34], [2.9, 4.83, 6.66], [7.95, 0.39, 2.96], [5.18, 6.92, 2.43], [8.17, 1.24, 5.03], [4.2, 4.41, 4.51], [0.57, 5.86, 6.29], [2.7, 1.99, 6.88], [4.18, 8.17, 1.67], [0.41, 3.48, 7.27], [2.2, 9.15, 3.03], [4.12, 6.64, 8.74], [7.36, 7.85, 9.83], [0.97, 5.48, 7.96], [0.19, 1.16, 7.41], [5.98, 4.68, 2.43], [5.93, 0.67, 1.79], [7.58, 6.77, 7.53], [0.44, 5.33, 3.5], [9.51, 3.96, 2.75], [1.65, 3.52, 8.07], [3.78, 9.01, 9.47], [4.87, 6.3, 4.5], [7.76, 5.46, 1.85], [2.42, 7.0, 0.24], [6.57, 8.79, 2.14], [9.84, 7.66, 8.68], [2.36, 7.55, 8.25], [3.62, 6.5, 1.75], [9.14, 5.59, 7.47], [8.71, 1.09, 8.98], [8.26, 9.83, 6.23], [5.76, 8.44, 0.45], [1.82, 4.31, 4.42], [7.6, 0.12, 0.07], [5.46, 0.6, 9.75], [8.57, 6.75, 5.27]]}}, "density": {"method": "It's an input.", "g_per_cm3": 1.86}, "pressure": {"method": "The static pressure at that density, in r²SCAN+rVV10 by our DFT code.", "known_error": "It was within 1.5 GPa of VASP's in 19 films. It depends on the quench, and isn't a prediction of a deposited film's stress.", "gpa": 5.4}, "thermal_conductivity": {"method": "Calculated by the harmonic theory of Allen and Feldman, in r²SCAN+rVV10 without spin, by our plane-wave PAW DFT code. That relaxed the cell's atoms again at its volume, to 0.003 eV/Å, and found its force constants by perturbation theory, at 500 eV and the k-point (¼, ¼, ¼). They were interpolated to 4×4×4 wavevectors. The long-ranged forces of the Born charges are left out in this cell, where the filled and empty levels at that k-point, which may be a defect's, lie within 0.5 eV, and the levels there are smeared by 0.05 eV. A mode's diffusivity sums its couplings to the others by the heat flux, and we gave that sum's delta function a Gaussian's standard deviation of 2.6 meV, which is four spacings of the lower half of the modes. The modes have Bose–Einstein statistics, and the structure is frozen at every temperature. Anharmonicity, the long free paths of sound waves, any electrons' heat and a film's interfaces are left out.", "known_error": "It failed its check, and can read far too low. For 17 films of silicon nitride, silicon and carbon at room temperature, it gave a median 0.7 of the measured value, and 0.4 to 1.0 for eight in ten. It told them apart no better than one constant does. Hydrogenated silicon came out at a third of the measured value, and a bulk diamond-like carbon at under a tenth. Three carbon films read 0.8 to 1.5 at room temperature, and 0.4 to 0.9 at 100 K.", "at_300_k_w_per_m_k": 1.1, "along_x_y_and_z_at_300_k_w_per_m_k": [1.2, 0.955, 1.14], "by_temperature_w_per_m_k": {"100 K": 0.36, "150 K": 0.582, "200 K": 0.782, "250 K": 0.954, "300 K": 1.1, "400 K": 1.32, "500 K": 1.47, "600 K": 1.57}}, "run_times": ["r²SCAN+rVV10 relaxation, perturbation theory and Allen–Feldman sums in our DFT code (131 atoms): 529 s on 16 vCPUs (AMD EPYC)."]}